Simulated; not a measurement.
{"formula": "Ta3WMo8", "space_group": "P1", "property": "relaxed structure and formation energy", "method": {"name": "r²SCAN", "program": "dft", "known_error": "On alloys and other crystals with few anions or none in our tests, it missed measured formation enthalpies by 0.05 eV per atom and volumes by 1.5% on average. Its competing phases and elements may have used any of our builds. Put on one zero, their energies agreed within 0.13 meV per atom in nine of ten, but about one magnetic run in fifty ended in another state."}, "notes": ["A learned potential took the relaxation's first steps, and DFT finished it. No distortion of lower symmetry was looked for, except any that an order of spins or orbitals brings, so the crystal may be unstable against one.", "The values with spin–orbit coupling rest on a further run, with no atom moved. All the others leave it out.", "The hull is built from a list of measured and predicted phases of these elements, in the same method. Most of those were relaxed by a learned potential and then loosely by DFT, which in a few left the potential's cell as it was.", "In our tests the cohesive energies of 22 transition metals missed by 0.4 eV per atom on average, and a compound carries its elements' errors in proportion.", "The states at the Fermi level are averaged over about 0.1 eV.", "A label such as Ta1 counts that element's sites, in the structure's order.", "The formation energy is relative to bcc Ta, bcc W and bcc Mo."], "structure": {"cell": {"a": 5.294, "b": 6.377, "c": 6.932, "alpha": 103.02, "beta": 110.25, "gamma": 107.85}, "sites": [["Ta", "1a", 0, 0, 0], ["Ta", "1a", 0.0035, 0.6587, 0.6623], ["Ta", "1a", 0.4957, 0.7483, 0.4986], ["W", "1a", 0.4985, 0.087, 0.8354], ["Mo", "1a", 0.0015, 0.1664, 0.6653], ["Mo", "1a", 0.4956, 0.2451, 0.4956], ["Mo", "1a", 0.5003, 0.5775, 0.8326], ["Mo", "1a", 0.5026, 0.4155, 0.1654], ["Mo", "1a", 0.5028, 0.915, 0.1633], ["Mo", "1a", 0.9965, 0.3281, 0.3297], ["Mo", "1a", 0.9966, 0.8315, 0.3318], ["Mo", "1a", 0.9996, 0.4971, 0.001]], "relaxed_in": "r²SCAN", "before_relaxation": {"source": "a calculated one from the Alexandria database", "space_group": "P1", "cell": {"a": 5.31, "b": 6.406, "c": 6.965, "alpha": 103.13, "beta": 110.3, "gamma": 107.75}, "sites": [["Ta", "1a", 0, 0, 0], ["Ta", "1a", 0.0033, 0.6591, 0.6623], ["Ta", "1a", 0.4963, 0.7487, 0.4984], ["W", "1a", 0.4984, 0.0868, 0.835], ["Mo", "1a", 0.0011, 0.166, 0.6653], ["Mo", "1a", 0.4963, 0.2456, 0.496], ["Mo", "1a", 0.5005, 0.5782, 0.8322], ["Mo", "1a", 0.5024, 0.4157, 0.1652], ["Mo", "1a", 0.5024, 0.9149, 0.1632], ["Mo", "1a", 0.9972, 0.3287, 0.3298], ["Mo", "1a", 0.9972, 0.8318, 0.3317], ["Mo", "1a", 0.9998, 0.4975, 0.0006]]}}, "values": {"formation_energy_eV_per_atom": -0.11, "energy_above_hull_meV_per_atom": 31, "cohesive_energy_eV_per_atom": 6.52, "band_gap_eV": 0.0, "states_at_fermi_level_per_eV_per_atom": 0.43, "unenhanced_sommerfeld_coefficient_mJ_per_K2_per_mol_of_atoms": 1.01, "density_g_per_cm3": 12.79, "volume_Å3_per_atom": 16.17, "magnetic_order": "none", "formation_energy_with_spin_orbit_eV_per_atom": -0.111, "band_gap_with_spin_orbit_eV": 0.0, "states_at_fermi_level_with_spin_orbit_per_eV_per_atom": 0.42, "dimensions_of_bonding": 3, "is_polar": true, "nearest_neighbours_Å": {"Mo–Mo": 2.72, "W–Mo": 2.72, "Ta–Mo": 2.73}, "neighbours": {"Ta1": "10 Mo (6 at 2.74 to 2.78 and 4 at 3.16 to 3.21 Å), 2 W at 2.78 and 3.17 Å and 2 Ta at 2.82 and 3.20 Å", "Ta2": "10 Mo (5 at 2.73 to 2.77 and 5 at 3.14 to 3.24 Å), 1 W at 2.78 Å and 3 Ta (2 at 2.82 and 1 at 3.14 Å)", "Ta3": "10 Mo (6 at 2.76 to 2.78 and 4 at 3.17 to 3.20 Å), 1 W at 2.79 Å and 3 Ta (1 at 2.82, 1 at 3.14 and 1 at 3.20 Å)", "W": "10 Mo (5 at 2.72 to 2.76 and 5 at 3.13 to 3.25 Å) and 4 Ta (2 at 2.78, 1 at 2.79 and 1 at 3.17 Å)", "Mo1": "8 Mo (5 at 2.73 to 2.78 and 3 at 3.17 to 3.19 Å), 2 W at 2.74 and 3.22 Å and 4 Ta (2 at 2.76 to 2.78 and 2 at 3.14 to 3.24 Å)", "Mo2 and Mo8": "9 Mo (6 at 2.73 to 2.78 and 3 at 3.16 to 3.22 Å), 1 W at 2.74 to 2.76 Å and 4 Ta (1 at 2.77 and 3 at 3.16 to 3.21 Å)", "Mo3": "8 Mo (5 at 2.73 to 2.76 and 3 at 3.17 to 3.20 Å), 4 Ta (1 at 2.75, 2 at 2.77 and 1 at 3.22 Å) and 2 W at 3.13 and 3.25 Å", "Mo4": "1 W at 2.72 Å, 10 Mo (5 at 2.73 to 2.77 and 5 at 3.16 to 3.20 Å) and 3 Ta (1 at 2.76, 1 at 2.78 and 1 at 3.17 Å)", "Mo5": "9 Mo (5 at 2.72 to 2.77 and 4 at 3.19 to 3.22 Å), 1 W at 2.73 Å and 4 Ta (2 at 2.77 to 2.78 and 2 at 3.16 to 3.19 Å)", "Mo6": "10 Mo (5 at 2.72 to 2.76 and 5 at 3.17 to 3.21 Å), 3 Ta (1 at 2.73, 1 at 2.74 and 1 at 2.76 Å) and 1 W at 3.15 Å", "Mo7": "9 Mo (5 at 2.74 to 2.77 and 4 at 3.17 to 3.22 Å), 4 Ta (2 at 2.75, 1 at 2.76 and 1 at 3.19 Å) and 1 W at 3.20 Å"}, "lowest_mixture_of_other_formulas": [{"formula": "TaMo4", "space_group": "I4/mmm", "share_of_atoms": 0.417, "formation_energy_eV_per_atom": -0.115, "structure_is_from": "Alexandria"}, {"formula": "TaMo2", "space_group": "I4/mmm", "share_of_atoms": 0.333, "formation_energy_eV_per_atom": -0.182, "structure_is_from": "OQMD"}, {"formula": "Ta2W3Mo4", "space_group": "P-3m1", "share_of_atoms": 0.25, "formation_energy_eV_per_atom": -0.131, "structure_is_from": "Alexandria"}], "energy_above_that_mixture_meV_per_atom": 31}, "notes_on_the_results": {"notes": ["Another structure of this formula, one built by analogy with a form of Ta₃VMo₈, in space group Immm, lies 31 meV per atom below the crystal. That structure has a formation energy of −0.141 eV per atom and 16.1 Å³ per atom, and is listed with 12 atoms in its primitive cell. On its own mesh of k-points, that structure's gap is zero in r²SCAN.", "No lower state came from starting with parallel spins."]}, "run_times": {"relaxation_and_ground_state": ["The learned potential PET-MAD, first guess at the structure, which DFT may not use (12 atoms): 12 s on 4 vCPUs (Intel Xeon).", "r²SCAN single point (12 atoms, 64 k-points, spin-polarised): 59 s on 4 vCPUs (Intel Xeon).", "r²SCAN single point, 4 runs (12 atoms): from 17 s (175 k-points, light settings) to 52 s (490 k-points) on 16 vCPUs, summing to 2.1 min.", "r²SCAN relaxation, 2 runs (12 atoms): 58 s (240 k-points, 6 steps) and 91 s (490 k-points, 4 steps) on 16 vCPUs (Intel Xeon).", "r²SCAN single point with band energies (12 atoms, 252 k-points, bands at 634 k-points): 77 s on 16 vCPUs (Intel Xeon).", "r²SCAN single point with density of states (12 atoms, 112 k-points, 896-point k-mesh for the density of states): 42 s on 16 vCPUs (Intel Xeon).", "r²SCAN+SOC single point with density of states (12 atoms, 112 k-points, 896-point k-mesh for the density of states): 5.5 min on 16 vCPUs (Intel Xeon).", "Together these used 3.3 vCPU-hours."]}}